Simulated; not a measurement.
{"formula": "GaAl2Te3", "space_group": "C2/m", "property": "band gap", "method": {"name": "HSE06, without phonons or spin–orbit coupling, but for the values that name the coupling", "program": "dft", "known_error": "In our tests on 150 semiconductors to which it gave 1 to 4 eV, HSE06 missed the measured gap by 0.3 eV on average, and was up to about 1 eV too narrow in ionic ones."}, "notes": ["HSE06's band edges were sought on its k-mesh, at points where the ground state's bands lie at or near their edges, and where its own levels pointed to a narrower gap. So a place that symmetry doesn't fix is usually taken from those bands, and is only rough.", "The change that spin–orbit coupling makes to the gap is from HSE06 made self-consistent with it.", "In our tests on 16 gaps under 4 eV, HSE06 with the coupling was 0.2 eV narrower than measured on average, and it can be 1 eV narrower in an ionic crystal.", "Coordinates of k are in the reciprocal axes of the conventional cell."], "caution": "The crystal's structure or ground state is in some doubt; see the notes after the results.", "structure": {"cell": {"a": 17.944, "b": 4.093, "c": 10.714, "beta": 107.78}, "sites": [["Ga", "4i", 0.0635, 0, 0.0833], ["Al", "4i", 0.2565, 0, 0.6974], ["Al", "4i", 0.3602, 0, 0.5807], ["Te", "4i", 0.0433, 0, 0.3218], ["Te", "4i", 0.3425, 0, 0.3251], ["Te", "4i", 0.3469, 0, 0.9466]], "relaxed_in": "r²SCAN+rVV10", "starting_structure": "a calculated one from the Open Quantum Materials Database"}, "values": {"band_gap_eV": 1.95, "gap_type": "indirect", "valence_top_at": "near k = (0.83, 0, 0)", "conduction_bottom_at": "near k = (0.64, 0, 0.21)", "least_direct_gap_eV": 2.0, "least_direct_gap_at": "near k = (0.74, 0, 0.14)", "band_gap_with_spin_orbit_eV": 1.9, "least_direct_gap_with_spin_orbit_eV": 1.94}, "ground_state": {"method": "r²SCAN+rVV10", "program": "dft", "energy_above_hull_meV_per_atom": 10, "band_gap_eV": 1.56, "band_gap_with_spin_orbit_eV": 1.53, "magnetic_order": "none"}, "notes_on_the_results": {"notes": ["At their nearest, the two edges' k-points lie 0.13 Å⁻¹ apart.", "The remaining notes are on the crystal's structure and ground state.", "Another structure of this formula, one from OQMD in space group C2/m too but with its atoms arranged differently, lies 10 meV per atom below the crystal."]}, "run_times": {"this_property": ["HSE06 single point with band energies, 2 runs (12 atoms): 13 s (15 k-points, bands at 3 k-points) and 24 s (36 k-points, bands at 7 k-points) on 16 vCPUs (AMD EPYC).", "HSE06+SOC single point with band energies (12 atoms, 15 k-points, bands at 3 k-points): 39 s on 32 vCPUs (AMD EPYC).", "Together these used 31 vCPU-minutes."]}}